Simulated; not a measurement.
{"formula": "TlLuBeF6", "space_group": "P2_1/m", "property": "refractive index and optical absorption", "method": {"name": "r²SCAN with spin–orbit coupling, by independent particles, with the shift that would give HSE06's gap without the coupling, and without excitons, local fields or phonons", "program": "dft", "known_error": "In our tests it missed 15 measured gaps of compounds of Tl, Pb or Bi by 0.4 eV on average, mostly too low, and eight refractive indices were 4% too high."}, "notes": ["Each transition is smeared by 0.1 eV, which limits how well an onset is placed.", "r²SCAN puts lutetium's filled 4f level too high, so it may form the valence top here or mix into it, where a real crystal's doesn't.", "In our tests on five halides of Tl or Pb, HSE06's gap with the coupling was 0.4 to 1.0 eV narrower than the measured one.", "The remaining notes are on the crystal's structure and ground state.", "Without spin–orbit coupling, the gap in r²SCAN of a halide of Tl or Pb is typically about 10% too narrow.", "With spin–orbit coupling a gap in r²SCAN is usually too narrow, so it needn't be nearer the real one than the gap without."], "structure": {"cell": {"a": 6.428, "b": 5.76, "c": 7.152, "beta": 114.15}, "sites": [["Tl", "2e", 0.0812, 0.25, 0.206], ["Lu", "2e", 0.3929, 0.25, 0.8191], ["Be", "2e", 0.7691, 0.25, 0.5366], ["F", "2e", 0.0041, 0.25, 0.7255], ["F", "2e", 0.5809, 0.25, 0.6163], ["F", "4f", 0.2476, 0.5335, 0.5977], ["F", "4f", 0.3227, 0.5015, 0.0256]], "relaxed_in": "r²SCAN", "starting_structure": "a guess, made by putting other elements into another crystal's structure, and relaxing or resizing it with learned potentials"}, "values": {"refractive_index_at_long_wavelengths": 1.65, "electronic_permittivity": 2.73, "refractive_index_at_589_nm": 1.67, "refractive_index_at_589_nm_by_polarisation": {"at 38° from a": 1.67, "at 13° from c": 1.67, "along b": 1.68}, "birefringence_at_long_wavelengths": 0.017, "birefringence_at_589_nm": 0.018, "abbe_number": 47, "onset_of_direct_absorption_at_1_per_μm_eV": 6.39, "onset_above_band_gap_eV": 0.14, "onset_of_direct_absorption_at_10_per_μm_eV": 6.39, "direct_absorption_at_589_nm_per_μm": 0, "efficiency_of_an_ideal_solar_cell_0.5_μm_thick_by_direct_absorption_percent": 0.0}, "ground_state": {"method": "r²SCAN", "program": "dft", "energy_above_hull_meV_per_atom": 0, "magnetic_order": "none"}, "notes_on_the_results": {"notes": ["Every transition is moved up by 0.74 eV, which without the coupling would make the least direct gap 6.81 eV, as in HSE06. The coupling narrows r²SCAN's least direct gap by 0.43 eV, to 5.65 eV, which the shift makes 6.39 eV. It narrows r²SCAN's band gap by 0.41 eV, and the same change turns the 6.65 eV in HSE06 into 6.25 eV.", "Up to 13 eV, the mean ε₂, smoothed by 0.1 eV, has peaks of 3.1 at 6.7 eV, 2.7 at 8.3 eV, 2.0 at 10.7 eV and 2.2 at 11.7 eV.", "Without the coupling, by the same functional and shift, absorption would reach 1 per μm at 6.81 eV, which is 0.16 eV above its band gap of 6.65 eV; the index at 589 nm would be 1.66; the Abbe number would be 50.7; a film's efficiency would be 0.0%."]}, "run_times": {"this_property": ["r²SCAN single point (18 atoms, 36 k-points): 8 s on 4 vCPUs (Intel Xeon).", "r²SCAN single point (18 atoms, 160 k-points): 5 s on 16 vCPUs (AMD EPYC).", "HSE06 single point with band energies (18 atoms, 24 k-points, bands at 6 k-points): 26 s on 16 vCPUs (Intel Xeon).", "r²SCAN+SOC single point with band energies (18 atoms, 36 k-points, with a search for the band edges over many further k-points): 18 s on 16 vCPUs (Intel Xeon).", "r²SCAN+SOC single point with independent-particle optics (18 atoms, 75 k-points, 2,025-point k-mesh for the optics, 298 bands): 20 min on 16 vCPUs (Intel Xeon).", "r²SCAN single point with independent-particle optics (18 atoms, 75 k-points, 2,025-point k-mesh for the optics, 149 bands): 3.0 min on 16 vCPUs (Intel Xeon).", "r²SCAN single point with independent-particle optics (18 atoms, 72 k-points, 36-point k-mesh for the optics, 149 bands, k·p interpolation between the k-points): 56 s on 4 vCPUs (Intel Xeon).", "Together these used 6.4 vCPU-hours."]}}